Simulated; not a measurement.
{"title": "H₂O breaking the last Si–N back bond of (*N)SiF₃, on amorphous Si₃N₄ with 4.3 NH₂ and 4.3 NH per nm² (after 2 HF), at site 2", "sort": "cleavage of the last back bond", "process": "chemical etching, by neutral molecules or atoms in a vacuum, with no ions, light or solvent", "equation": "(*N)SiF₃ + H₂O(g) → *NH + SiF₃(OH)(g)", "notation": "A star marks an atom that is bound to the rest of the solid, a dot a dangling bond, and (g) one molecule or atom in the gas.", "surface": "amorphous Si₃N₄ with 4.3 NH₂ and 4.3 NH per nm². On the reacting Si atom, F took the place of NH₂. The surface had already been through (*N)₂(*NH)SiF + HF(g) → (*N)₂SiF₂ + *NH₂. Then came (*N)₂SiF₂ + HF(g) → (*N)SiF₃ + *NH. Each earlier step gave the lowest such product that a search found, whatever its barrier. The values are those of this slab's site 2 alone, and a glass's other sites can differ widely, even with the same formula.", "molecules": ["H₂O, water"], "series": [{"series": "A molecule breaks one of a surface atom's bonds (the proton's relay: none; the surface: amorphous Si₃N₄ with 4.3 NH₂ and 4.3 NH per nm²; the site: 2; the bond: to *N (a back bond); the atom's end groups: F₃; the atom's bonds to the solid: 1; the earlier steps: 2 × HF)", "what_changes": "the etchant", "here": "H₂O"}, {"series": "A molecule breaks one of a surface atom's bonds (the etchant: H₂O; the proton's relay: none; the atom's end groups: F₃; the atom's bonds to the solid: 1; the earlier steps: 2 × HF; the kind of bond: one to the solid)", "what_changes": "the surface and its site", "here": "amorphous Si₃N₄ with 4.3 NH₂ and 4.3 NH per nm²; site 2; (*N)SiF₃; bond to *N (a back bond)"}, {"series": "A molecule breaks one of a surface atom's bonds (the etchant: H₂O; the proton's relay: none; the surface: amorphous Si₃N₄ with 4.3 NH₂ and 4.3 NH per nm²; the site: 2; the atom's end groups at first: F; the kind of bond: one to the solid; the earlier steps' gas: HF)", "what_changes": "the number of earlier steps on that atom, and where an atom has unlike bonds the one that breaks", "here": "2, (*N)SiF₃, bond to *N (a back bond)"}], "method": {"slab": "The slab was cut from a glass that learned NEP potentials quenched from the melt, and that r²SCAN+rVV10 relaxed to zero stress. Its lower part is held, and the cut bonds there are capped with H. The learned PET-MAD-S 1.6 annealed both the glass and the slab's top, and r²SCAN+rVV10 then chose among several forms. For this record DFT relaxed all but the 39 held atoms of the slab's 107 (Si₃₁N₄₅H₂₈F₃), in a periodic cell of 10.73 by 10.87 Å at 87° (1.16 nm²) that is 22.5 Å high. The cell's sides and the held atoms' places were set beforehand, with our DFT code, another plane-wave PAW code.", "dft": "Plane-wave PAW DFT in VASP 6.6.1, with a cutoff of 500 eV, the Γ point alone, Gaussian smearing of 0.01 eV and a dipole correction. Each gas is one molecule in a box, at the same cutoff. The PAW datasets are VASP's F_GW_new, H_GW, N_GW_new, O_GW_new and Si, whose projectors are applied in real space on slabs. Structures were converged on r²SCAN+rVV10's own forces, to 0.03 eV/Å unless a doubt says otherwise, by our optimiser, in which a learned potential only chooses the next point. Each energy is then a single point from a fresh start, with its total moment held at a whole number. Where a closed shell on a slab had orbitals that polarise easily, or a narrow gap, a start with opposed moments was tried too, and a triplet if that won, if the gap was narrow or, in r²SCAN+rVV10, if one atom had filled and empty levels close together. A molecule with a small gap was tried at other total moments. Other methods began from r²SCAN+rVV10's moments, and on a slab kept an open shell's total. The lowest state is given, and that search can miss a lower one. The values in HSE06-D3(BJ), rev-vdW-DF2 and RPBE are such single points on r²SCAN+rVV10's structures, and not those methods' own minima or saddles. RPBE has no dispersion term, so can put a state that dispersion binds, as it does a large adsorbed molecule, far too high. Short launches in RPBE start each run, seed its spins, and print the charges of r²SCAN+rVV10's orbitals, which they then hold still. Their energies and forces, of which VASP can warn, aren't used. HSE06's exact exchange is on VASP's coarser grid (PRECFOCK = Fast), which by an estimate puts about 1% of such cases off by 0.02 to 0.05 eV, or over 10% of a small value.", "search": "Paths were searched with the potential PET-MAD (PET-MAD-S 1.6, learned from r²SCAN without spin), with D3(BJ) added. From 1 choice of reacting atoms it relaxed 372 poses with the bonds half made, tried to climb from 12 of them to saddles, and drove the bonds from 78 other starts, and found 5 paths, repeats included. 3 of the lowest paths were then tried in DFT. A path, or another reaction altogether, may exist. Beside those counts, a second search from 24 new starts, with another learned potential, offered DFT no further path. The lowest product was also sought by a second search, from new starts.", "zero_point_terms": "They are harmonic, from the vibrations of 10 atoms at and around the reacting bonds, with all the others held. DFT's are from central differences of 0.03 Å, which soften the turning of an X–H, so that a free H₂'s or HF's reads up to about 200i cm⁻¹. "}, "known_errors": ["Where 17 saddles from the same search were set against experiments, mostly for small molecules on silicon and metals, r²SCAN+rVV10's energy from the gas was off by 0.38 eV on average (70% of their mean size), and too low in 16. Against seven measured activation energies of eliminations from silanes, halodisilanes and germanes in the gas, r²SCAN+rVV10 with zero-point terms was off by 0.18 eV on average (8%), and missed our mark on the changes between like reactions (0.28 eV off, or about 100% of their mean size). On those molecules ωB97M-V (7%) and CCSD(T) (5%) met our marks. The highest step of one atom's removal didn't predict the measured activation energies of eight whole etches of Si and SiO₂, and missed our mark. Three of those, all by halogens or their atoms, had a stage for which no path to a stable product was found, and the other five were off by 0.8 eV on average (about 80%). These checks, and any counts of repeated searches, are from calculations in our DFT code, another code. The quickest 26 of 28 steps that were searched afresh in both codes had the same sort of outcome, though in one a search found only a part of the path. Their r²SCAN+rVV10 barriers and other energies differed by a mean 0.018 eV (under 2%), and by at most 0.05 eV but for two reaction energies (0.13 and 0.28 eV), whose searches probably found different products. The other 2 weren't compared.", "In a random 44 steps with a whole barrier, a harder search from another seed moved that by a mean 0.04 eV (3%), and lowered no highest saddle by over 0.05 eV, but in two it found only a barrier 0.3 or 0.5 eV (5 or 48%) higher. Of eight with a partial or stray path, it lowered one by 1.05 eV (75% of those barriers' mean). Of 11 with no barrier, it gave a saddle in one. ", "Energies are electronic ones, extrapolated to no smearing, with no zero-point, thermal or entropy terms and no spin–orbit coupling. They hold for this slab and coverage, and the slab's size wasn't varied for this case.", "A surface that earlier steps prepared may not be in its lowest form. "], "doubts": ["This is one patch of 1.2 nm² of one glass, whose sites differ from each other and from other patches'. Its top has tetrahedra that share an edge, which may be unusually reactive."], "reacting_bonds": {"mechanism_searched": "The reacting Si atom gains OH, and the N atom from which it parts gains H.", "where_the_product's_search_began": "directly", "bonds_to_form": ["Si62–O108", "N56–H109"], "bonds_to_break": ["O108–H109", "Si62–N56"]}, "outcome": "No path for this step was found, so the barrier is unknown. The search ended thus: “It reacted in another way first.” The product is the lowest that a separate search with the potential found, relaxed by DFT.", "values": [{"quantity": "barrier", "definition": "No path was found.", "eV": null}, {"quantity": "adsorption energy", "definition": "The energy of the adsorbed complex less that of the reactants apart. It's negative where the gas binds, before it reacts. Only places near the reacting sites were searched.", "eV": {"r²SCAN+rVV10": -0.66, "HSE06-D3(BJ)": -0.62, "rev-vdW-DF2": -0.63, "RPBE": -0.23}, "agreement": "The slab's 3 methods with dispersion agree on the sign, and span 0.04 eV, or 6% of r²SCAN+rVV10's value. RPBE, without dispersion, has the same sign as r²SCAN+rVV10.", "zero_point_term_to_add_eV": {"r²SCAN+rVV10": 0.09}}, {"quantity": "reaction energy", "definition": "The energy of the products apart less that of the reactants apart. It's negative where the step releases energy.", "eV": {"r²SCAN+rVV10": -0.43, "HSE06-D3(BJ)": -0.35, "rev-vdW-DF2": -0.48, "RPBE": -1.04}, "agreement": "The slab's 3 methods with dispersion agree on the sign, and span 0.13 eV, or 30% of r²SCAN+rVV10's value. RPBE, without dispersion, has the same sign as r²SCAN+rVV10.", "zero_point_term_to_add_eV": {"r²SCAN+rVV10": 0.05}}], "notes": ["The path was built on another form of the surface, to which the potential relaxed it. In DFT that lies 0.07 eV below the prepared one, whose place it takes as the reference."], "states": {"about": "All of these are r²SCAN+rVV10's, unless a key names another method. An atom's number is its place in the cell, and a bonded neighbour is any atom within about 1.3 times the sum of the covalent radii, which at a saddle can be a mere contact. Energies count from the surface before the step, with any arriving gas far away. Stiff vibrations are the harmonic ones above 1300 cm⁻¹, of the atoms around the reacting bonds alone. A slab's gap and edges are those of the whole thin slab at its k-points, surface states and underside included, so they aren't the material's own. Where a molecule has no bound empty level, its LUMO is a state of its box. The dipole is the whole cell's, and is positive where its positive end is on top. Bader's charges are from VASP's smooth valence density, in basins that critic2 found, and in tests lay up to 0.23 e from those of our DFT code (about 6% of Si's, and 10% of H's). ", "in_order": [{"state": "the surface before the step", "is": "a minimum", "lengths_Å": {"Si62–N56": 1.68}, "bonded_neighbours_Å": {"N56": "Si62 1.68, Si60 1.71, Si51 1.74", "Si62": "F104 1.57, F103 1.58, F106 1.59, N56 1.68"}, "bader_charges_e": {"N56": -2.33, "Si62": 3.24}, "gap_eV": {"r²SCAN+rVV10": 4.15, "HSE06-D3(BJ)": 4.86}, "band_edges_from_the_vacuum_eV": {"r²SCAN+rVV10": {"highest_filled": -5.09, "lowest_empty": -0.94}, "HSE06-D3(BJ)": {"highest_filled": -5.76, "lowest_empty": -0.9}}, "dipole_e_Å": 0.1}, {"state": "the arriving gas", "is": "a molecule of H₂O", "lengths_Å": {"O108–H109": 0.96}, "stiff_vibrations_per_cm": [1629, 3778, 3882], "bonded_neighbours_Å": {"O108": "H109 0.96, H110 0.96", "H109": "O108 0.96"}, "bader_charges_e": {"O108": -1.25, "H109": 0.62}, "homo_lumo_gap_eV": {"r²SCAN+rVV10": 7.19, "HSE06-D3(BJ)": 7.95}}, {"state": "the adsorbed complex", "is": "a minimum off the path, the lowest that was found with the gas whole, which may lie at another site", "energy_eV": -0.66, "lengths_Å": {"O108–H109": 0.99, "H109–N94": 1.92, "O108–H86": 2.1}, "stiff_vibrations_per_cm": [1665, 3296, 3813], "bonded_neighbours_Å": {"H86": "N54 1.03", "N94": "H96 1.02, H95 1.02, Si63 1.74", "O108": "H110 0.96, H109 0.99", "H109": "O108 0.99"}, "bader_charges_e": {"H86": 0.49, "N94": -1.63, "O108": -1.34, "H109": 0.67, "sum over the atoms from the gas": -0.03}, "gap_eV": {"r²SCAN+rVV10": 4.08, "HSE06-D3(BJ)": 4.8}, "dipole_e_Å": 0.12}, {"state": "the surface after the step", "is": "a minimum", "lengths_Å": {"N56–H109": 1.03}, "stiff_vibrations_per_cm": [3241], "bonded_neighbours_Å": {"N56": "H109 1.03, Si60 1.69, Si51 1.70", "H109": "N56 1.03"}, "bader_charges_e": {"N56": -2.03, "H109": 0.48}, "gap_eV": {"r²SCAN+rVV10": 4.03, "HSE06-D3(BJ)": 4.64}, "band_edges_from_the_vacuum_eV": {"r²SCAN+rVV10": {"highest_filled": -4.79, "lowest_empty": -0.76}, "HSE06-D3(BJ)": {"highest_filled": -5.45, "lowest_empty": -0.8}}, "dipole_e_Å": 0.3}, {"state": "the leaving gas", "is": "a molecule of SiHOF₃", "lengths_Å": {"Si62–O108": 1.6}, "stiff_vibrations_per_cm": [3871], "bonded_neighbours_Å": {"Si62": "F103 1.56, F106 1.57, F104 1.57, O108 1.60", "O108": "H110 0.96, Si62 1.60"}, "bader_charges_e": {"Si62": 3.28, "O108": -1.44}, "homo_lumo_gap_eV": {"r²SCAN+rVV10": 8.53, "HSE06-D3(BJ)": 9.32}}]}, "structures": {"about": "Positions in Å of the reacting groups and the atoms that hold them, with the vacuum along +z. The minima and saddles are r²SCAN+rVV10's. The slab is periodic in its plane, so two bonded atoms may be printed a cell apart.", "the surface before the step": "Si51 3.56 2.41 11.67; N56 4.41 1.19 12.56; Si60 3.54 -0.26 12.34; Si62 4.85 1.55 14.14; F103 3.75 2.23 15.05; F104 5.33 0.31 14.98; F106 6.03 2.62 14.16", "the surface after the step": "Si51 3.60 2.41 11.65; N56 4.54 1.14 12.28; Si60 3.57 -0.25 12.32; H109 5.26 0.92 11.57"}, "run_times": ["r²SCAN+rVV10 relaxation in VASP, with the learned potential PET-MAD choosing the steps (103 atoms): 428 s on 16 vCPUs (AMD EPYC).", "r²SCAN+rVV10 single point in VASP, after a rough start in RPBE, 22 runs (103 to 110 atoms): 136 to 306 s each on 32 vCPUs (AMD EPYC, Intel Xeon).", "search for the lowest product with the learned potential PET-MAD and D3(BJ), 3 runs (105 to 110 atoms): 425 to 783 s each on 16 vCPUs (AMD EPYC).", "r²SCAN+rVV10 relaxation in VASP, with the learned potential PET-MAD choosing the steps, 21 runs (103 to 110 atoms): 177 to 924 s each on 32 vCPUs (AMD EPYC, Intel Xeon).", "r²SCAN+rVV10 relaxation of a molecule in VASP, with the learned potential PET-MAD choosing the steps, 4 runs (2 to 6 atoms): 79 to 136 s each on 8 vCPUs (AMD EPYC).", "r²SCAN+rVV10 single point of a molecule in VASP, after a rough start in RPBE, 4 runs (2 to 6 atoms): 91 to 126 s each on 8 vCPUs (AMD EPYC).", "relaxations with the learned potential PET-MAD and D3(BJ) (107 atoms): 754 s on 8 vCPUs (AMD EPYC).", "search for the step's paths with the learned potential PET-MAD and D3(BJ), 2 runs (110 atoms): 8,809 to 12,890 s each on 16 vCPUs (AMD EPYC).", "starts for a second search with the learned potential PET-MAD and D3(BJ), 2 runs (110 atoms): 283 to 449 s each on 8 vCPUs (AMD EPYC, Intel Xeon).", "searches for saddles and their ends with a learned potential, and not DFT, 2 runs (110 atoms): 116 to 151 s each on one shared H100.", "r²SCAN+rVV10 search for saddles and their ends in VASP, with the learned potential PET-MAD choosing the steps, 2 runs (110 atoms): 10,323 to 13,708 s each on 32 vCPUs (AMD EPYC, Intel Xeon).", "first guesses at the step's saddles with the learned potential PET-MAD and D3(BJ) (110 atoms): 310 s on 16 vCPUs (Intel Xeon).", "relaxations with a learned potential, and not DFT (104 atoms): 33 s on one shared H100.", "checks of the proposed structures with the learned potential PET-MAD and D3(BJ) (110 atoms): 92 s on 8 vCPUs (AMD EPYC).", "rev-vdW-DF2 single point of a molecule in VASP, after a rough start in RPBE, 2 runs (3 to 6 atoms): 34 to 38 s each on 8 vCPUs (AMD EPYC, Intel Xeon).", "RPBE single point of a molecule in VASP, after a rough start in RPBE, 2 runs (3 to 6 atoms): 19 to 20 s each on 8 vCPUs (AMD EPYC, Intel Xeon).", "HSE06-D3(BJ) single point of a molecule in VASP, after a rough start in RPBE, 2 runs (3 to 6 atoms): 25 to 29 s each on 8 vCPUs (AMD EPYC, Intel Xeon).", "rev-vdW-DF2 single point in VASP, after a rough start in RPBE, 4 runs (104 to 110 atoms): 115 to 163 s each on 16 vCPUs (AMD EPYC, Intel Xeon).", "RPBE single point in VASP, after a rough start in RPBE, 4 runs (104 to 110 atoms): 101 to 151 s each on 16 vCPUs (AMD EPYC).", "HSE06-D3(BJ) single point in VASP, after a rough start in RPBE, 4 runs (104 to 110 atoms): 149 to 258 s each on 32 vCPUs (AMD EPYC).", "r²SCAN+rVV10 force constants by finite differences in VASP, 4 runs (104 to 110 atoms): 1,081 to 3,142 s each on 32 vCPUs (AMD EPYC, Intel Xeon).", "r²SCAN+rVV10 force constants by finite differences in VASP, 2 runs (3 to 6 atoms): 425 to 796 s each on 8 vCPUs (AMD EPYC, Intel Xeon)."]}